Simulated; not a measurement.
{"formula": "La3MnFeS7", "space_group": "P6_3", "property": "surface energy and band edges", "of": {"face": "(0 0 0 1)", "terminations": ["Fe, with MnS3 (out of MnS4) at 0.84 Å and 3 S at 2.31 Å beneath it as cut", "S (out of MnS4), with 3 La at 1.28 Å beneath it as cut"]}, "method": {"name": "r²SCAN on a slab", "program": "dft"}, "notes": ["The cut isn't flat, but goes round some atoms.", "The cut breaks 9.8 La–S (3.03 to 3.43 Å), 3.3 Mn–S (2.61 Å) and 2.2 Fe–S (2.23 Å) bonds per nm², besides 1.1 Mn–Mn (3.00 Å) contacts, for the two new faces together.", "The slab's two sides differ, so its energy and stress are their means, and any pair of numbers is in the order of the terminations.", "The slab is bare and stoichiometric. A learned potential (PET-OMat) chose its cut.", "The remaining notes are on the crystal's structure and ground state.", "r²SCAN can choose the wrong magnetic order, or give one to a crystal that really has none."], "caution": "Some of these results are doubtful; see the notes after them.", "structure": {"cell": {"a": 10.28, "c": 6}, "sites": [["La", "6c", 0.1396, 0.3755, 0], ["Mn", "2a", 0, 0, 0.2261], ["Fe", "2b", "1/3", "2/3", 0.5844], ["S", "2b", "1/3", "2/3", 0.2129], ["S", "6c", 0.0871, 0.2335, 0.4689], ["S", "6c", 0.1012, 0.5828, 0.7249]], "relaxed_in": "r²SCAN", "starting_structure": "a calculated one from the Materials Project", "slab": {"atoms": 72, "thickness_A": 18.0, "surface_cell": {"a": 10.28, "b": 10.28, "gamma": 120.0}}}, "values": {"mean_surface_energy_J_per_m2": null, "ionisation_energy_eV": null, "electron_affinity_eV": null}, "ground_state": {"method": "r²SCAN", "program": "dft", "energy_above_hull_meV_per_atom": 0, "magnetic_order": "antiferromagnetic"}, "notes_on_the_results": {"notes": ["As cut, the slab has an electric field inside, from a polar cut or from charge that passes between its sides, and it wasn't relaxed. Another termination of this face needn't have one. Such a field tilts a slab's levels, and makes its energy depend on its thickness. So its figures are unreliable, and none is given as a value.", "The remaining notes are on the crystal's structure and ground state.", "Without a U, the gap in r²SCAN of a compound with moments on an open d shell can be several times too narrow."], "on_the_method": {"known_error": "None applies, since it gives no value."}}, "run_times": {"this_property": ["The learned potential PET-OMat, first guess at the structure, which DFT may not use (24 atoms): 11 s on 4 vCPUs (AMD EPYC).", "The learned potential PET-OMat, screening and relaxations of candidate slabs, 6 runs: from 67 s (at most 96 atoms, 1 face) to 5.6 min (at most 96 atoms, 12 faces) on 16 vCPUs, summing to 15 min.", "r²SCAN single point, 13 runs (spin-polarised): from 29 s (48 atoms, 4 k-points, cell with vacuum) to 10 min (120 atoms, 4 k-points, cell with vacuum) on 16 vCPUs, summing to 43 min.", "r²SCAN single point, 3 runs (24 atoms, spin-polarised): from 37 s (16 k-points) to 89 s (24 k-points) on 4 vCPUs (AMD EPYC), summing to 3.5 min.", "r²SCAN single point, 2 runs (120 atoms, 30 k-points, spin-polarised, cell with vacuum): 21 to 31 min each on 32 vCPUs.", "r²SCAN relaxation in a fixed cell, 4 runs (spin-polarised, cell with vacuum): from 75 s (48 atoms, 6 k-points, 6 steps) to 4.7 min (72 atoms, 12 k-points, 6 steps) on 16 vCPUs (AMD EPYC), summing to 10 min.", "r²SCAN single point with band energies, 2 runs (72 atoms, bands at 17 k-points, spin-polarised, cell with vacuum): 4.0 min (8 k-points) and 5.0 min (15 k-points) on 16 vCPUs (AMD EPYC).", "r²SCAN single point with band energies (24 atoms, 16 k-points, bands at 1 k-point, spin-polarised): 43 s on 4 vCPUs (AMD EPYC).", "HSE06 single point with band energies (24 atoms, 16 k-points, bands at 4 k-points, spin-polarised): 2.5 min on 16 vCPUs (AMD EPYC).", "HSE06 single point, 3 runs (48 atoms, spin-polarised, cell with vacuum): from 2.4 min (4 k-points) to 4.9 min (6 k-points) on 16 vCPUs (AMD EPYC), summing to 12 min.", "r²SCAN relaxation in a fixed cell, 2 runs (spin-polarised, cell with vacuum): 1.9 min (48 atoms, 3 k-points, 8 steps) and 3.6 min (72 atoms, 8 k-points, 5 steps) on 16 vCPUs (AMD EPYC).", "r²SCAN single point, 8 runs (spin-polarised): from 23 s (24 atoms, 28 k-points) to 5.1 min (120 atoms, 4 k-points, cell with vacuum) on 16 vCPUs (AMD EPYC), summing to 19 min.", "r²SCAN single point, 2 runs (120 atoms, 25 k-points, spin-polarised, cell with vacuum): 20 to 31 min each on 32 vCPUs (Intel Xeon).", "r²SCAN single point with band energies (72 atoms, 10 k-points, bands at 17 k-points, spin-polarised, cell with vacuum): 5.7 min on 16 vCPUs (AMD EPYC).", "Together these used 88 vCPU-hours.", "These runs were for 8 cuts of its faces together."]}}